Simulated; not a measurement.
{"formula": "YVO4", "space_group": "I4_1/amd", "property": "relaxed structure and ground state", "method": {"name": "B3LYP", "program": "dft", "in_general": "The crystal is relaxed with density functional theory in a plane-wave PAW code, using B3LYP, a hybrid functional that was fitted to molecules, with a fifth of exact exchange, with spin. DFT starts from a learned potential's guess (PET-MAD or PET-OMat) where that lies near the starting structure, and from the starting structure too where the guess goes far. A few collinear magnetic orders are tried wherever a moment survives, and the relaxation keeps the starting symmetry unless such an order lowers it. All this is at 0 K, for perfectly ordered crystals, without zero-point energy, spin–orbit coupling, a Hubbard U or long-range dispersion forces. Here r²SCAN relaxes each crystal first and searches its magnetic orders. B3LYP then relaxes it again on a coarser k-mesh, and its energy is corrected to the usual mesh by the change that r²SCAN shows between the two. In HSE06, where we tested it, that leaves an error of about 2 meV per atom in an insulator, and up to 20 in a metal. Where both functionals give a crystal no moments and a gap of over 0.15 eV, and r²SCAN shows that the coarser mesh displaces its structure, that is corrected in the same way."}, "structure": {"origin_choice": 2, "cell": {"a": 7.176, "c": 6.322}, "sites": [["Y", "4a", 0, 0.75, 0.125], ["V", "4b", 0, 0.25, 0.375], ["O", "16h", 0, 0.067, 0.2027]], "relaxed_in": "B3LYP", "starting_structure": "a measured one from the Crystallography Open Database", "before_relaxation": {"space_group": "I4_1/amd", "origin_choice": 2, "cell": {"a": 7.118, "c": 6.289}, "sites": [["Y", "4a", 0, 0.75, 0.125], ["V", "4b", 0, 0.25, 0.375], ["O", "16h", 0, 0.0658, 0.2008]]}}, "values": {"volume_Å3_per_atom": 13.57, "density_g_per_cm3": 4.16, "band_gap_eV": 4.79, "least_direct_gap_eV": 4.79, "magnetic_order": "none"}, "measured": ["Measured at an unlisted temperature: a = 7.118 Å and c = 6.289 Å (Chakoumakos et al., Journal of Solid State Chemistry, 1994; COD 9009764). The relaxed volume is 2.2% larger. In the measured cell, the relaxed fractional coordinates put every atom within 0.02 Å of its measured place."], "notes_on_the_results": {"notes": ["Relaxed YVO₄: space group I4_1/amd, 12 atoms in the primitive cell, 13.57 Å³ per atom, 4.16 g/cm³", "Neighbours: Y has 8 O (4 at 2.33 and 4 at 2.45 Å) [distorted YO₈ triangular dodecahedron]. V has 4 O at 1.71 Å [VO₄ tetrahedron, angles 101 to 114°]. O has 1 V at 1.71 Å and 2 Y at 2.33 and 2.45 Å. The shortest Y–V distance is 3.16 Å, Y–Y 3.92 Å and V–V 3.92 Å.", "Formation energy: −3.359 eV per atom, from hcp Y (space group P6_3/mmc, antiferromagnetic in the lowest state that our search found in B3LYP, unlike the real metal), bcc V (space group Im-3m) and O₂ molecules.", "Magnetism: no moments.", "r²SCAN had relaxed the crystal to 13.31 Å³ per atom.", "Band gap (B3LYP): 4.79 eV, direct, at Γ. On this structure r²SCAN's gap is 3.35 eV, and direct."]}, "run_times": {"this_calculation": ["r²SCAN single point, 4 runs (12 atoms): from 4 s (3×3×3 k-mesh) to 13 s (4×4×4 k-mesh, spin-polarised) on 4 vCPUs (AMD EPYC), summing to 30 s.", "r²SCAN relaxation (12 atoms, 4×4×4 k-mesh, 5 steps): 21 s on 4 vCPUs (AMD EPYC).", "B3LYP relaxation (12 atoms, 3×3×3 k-mesh, 5 steps): 32 s on 16 vCPUs (AMD EPYC).", "r²SCAN single point with band energies, 3 runs (12 atoms, 4×4×4 k-mesh): from 3 s (bands at 9 k-points) to 6 s (bands at 10 k-points) on 4 vCPUs (AMD EPYC), summing to 15 s.", "B3LYP single point with band energies (12 atoms, 32 k-points, bands at 1 k-point): 20 s on 16 vCPUs (AMD EPYC).", "Together these used 18 vCPU-minutes."]}}